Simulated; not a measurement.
{"formula": "YMnRuP2", "space_group": "I-4m2", "property": "Bader charges", "method": {"name": "r²SCAN, with Bader's analysis of the density", "program": "our DFT code", "known_error": "In our tests on over 100 crystals, our DFT code's and VASP's mean charges of an element differed by 0.01 e in the median, and by about 0.3 e at most, in perchlorates, where our DFT code's match a calculation with all the electrons."}, "notes": ["A Bader charge is not an oxidation state: in a salt it's usually smaller, and in an alloy it also counts how the atoms share the space.", "Our own script averages the atoms' charges, and gives any maximum of the density on a bond between two like atoms of a non-metal or metalloid to those atoms.", "Electrons between the atoms, as in an electride, count as an atom's unless the density has a maximum there.", "The remaining notes are on the crystal's structure and ground state.", "r²SCAN can give a metal moments that are too large, or that the real one lacks, and can choose the wrong order."], "caution": "The crystal's structure or ground state is in some doubt; see the notes after the results.", "values": {"mean_charges_e": {"Y": 1.7, "Mn": 0.68, "Ru": -0.47, "P": -0.95}, "mean_basin_volumes_Å3": {"Y": 14.3, "Mn": 10.9, "Ru": 17.1, "P": 17.3}}, "structure": {"cell": {"a": 3.915, "c": 10.042}, "sites": [["Y", "2a", 0, 0, 0], ["Mn", "2c", 0, 0.5, 0.25], ["Ru", "2d", 0, 0.5, 0.75], ["P", "4e", 0, 0, 0.3838]], "relaxed_in": "r²SCAN", "starting_structure": "a calculated one from the Alexandria database"}, "ground_state": {"method": "r²SCAN", "program": "our DFT code", "energy_above_hull_meV_per_atom": 146, "magnetic_order": "antiferromagnetic"}, "notes_on_the_results": {"notes": ["The remaining notes are on the crystal's structure and ground state.", "In its magnetic order, a distortion strains the crystal by up to 0.3% and shifts atoms by up to 0.04 Å, which is averaged out in the structure that is given."]}, "run_times": {"this_property": ["Our DFT code, r²SCAN single point with Bader charges (10 atoms, 750 k-points, spin-polarised): 51 s on 16 vCPUs (AMD EPYC)."]}}